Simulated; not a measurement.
{"formula": "AgMo6Se8", "space_group": "R-3", "property": "orbital make-up of the electronic states", "method": {"name": "r²SCAN, with Löwdin's projections of the states", "program": "our DFT code", "known_error": "In our tests on 61 crystals, our DFT code and VASP agreed within 0.05 eV on a centre and 1 point on a share nine times in ten, but another choice of orbitals often changes a share by 10 to 60% of itself, and typically moves a centre by 0.1 eV, or by 0.3 for an early metal's d and 0.7 for a metal's p."}, "notes": ["Our DFT code projects the states on free atoms' orbitals, made orthogonal by Löwdin's method, and our own script averages over energy, so counts and shares are approximate.", "A shell's centre is the mean energy of the middle 80% of its filled states, over all its element's atoms, and its marks are the means around their 10% and 90% points. Its count includes its share of the bonds, so a formally empty shell has one too.", "Energies are from the Fermi level, and states are counted down to −12 eV, or −17 for Mo 4d and Se 4p. A shell may have gaps between its marks, so its centre is a mean and needn't be a level. Weight in a distant band can pull a mark far out, and the centre too.", "Densities of states are of both spins, and are converged to about 5%, except beside narrow peaks and in dips. Those at the Fermi level are averaged over about 0.1 eV, so beside a steep edge they take in its tail.", "The rest of the states lies in shells that aren't named, such as most elements' outer s, or in no orbital, as between the atoms. Most metals' empty p shells aren't projected on, so their neighbours' counts and shares take in part of that weight.", "These states are calculated without spin–orbit coupling, which would split Se 4p."], "caution": "The crystal's structure or ground state is in some doubt; see the notes after the results.", "structure": {"cell": {"a": 9.807, "c": 11.345}, "sites": [["Ag", "3a", 0, 0, 0], ["Mo", "18f", 0.0151, 0.1645, 0.4017], ["Se", "6c", 0, 0, 0.2244], ["Se", "18f", 0.0118, 0.3785, 0.253]], "relaxed_in": "r²SCAN", "starting_structure": "a calculated one from the Materials Project"}, "values": {"filled_shells": {"Ag 4d": {"electrons_per_atom": 9.8, "centre_eV": -3.82, "lower_mark_eV": -5.0, "upper_mark_eV": -2.6}, "Mo 4d": {"electrons_per_atom": 5.2, "centre_eV": -2.46, "lower_mark_eV": -6.1, "upper_mark_eV": -0.5}, "Se 4p": {"electrons_per_atom": 4.4, "centre_eV": -3.33, "lower_mark_eV": -5.4, "upper_mark_eV": -1.1}}, "states_at_the_fermi_level_per_eV_per_atom": 0.68, "mean_states_per_eV_per_atom_in_ranges_from_the_fermi_level": {"−1.5 to 0 eV": 0.73, "−0.3 to 0 eV": 0.54, "0 to 0.3 eV": 0.64, "0 to 1.5 eV": 0.14}, "shares_at_the_fermi_level_percent": {"Mo 4d": 61, "Se 4p": 33, "Ag 4d": 1, "the rest": 5}, "states_at_the_fermi_level_per_eV_per_atom_of_its_element": {"Ag 4d": 0.078, "Mo 4d": 1.04, "Se 4p": 0.42}}, "ground_state": {"method": "r²SCAN", "program": "our DFT code", "energy_above_hull_meV_per_atom": 41, "magnetic_order": "none", "kind_of_order_is_decided_in_this_method": false}, "notes_on_the_results": {"notes": ["Within 1.5 eV of the Fermi level the density of states, per eV and atom and averaged over about 0.1 eV, is highest (1.04) at −1.15 eV. Unaveraged, it is under 0.002, as in a gap or a very light band, from about +0.37 to +1.47 eV.", "The remaining notes are on the crystal's structure and ground state.", "The magnetic order is undecided, since the lowest states are too close to rank with confidence."]}, "run_times": {"this_property": ["Our DFT code, r²SCAN single point with density of states (15 atoms, 6×6×6 k-mesh, 10×10×10 k-mesh for the density of states): 48 s on 16 vCPUs (AMD EPYC)."]}}